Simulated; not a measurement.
{"formula": "HgCdTe2", "space_group": "P-4m2", "property": "barrier to an atom's migration", "of": {"atom": "Te", "mechanism": "interstitial", "path": "the easiest that leads in all three directions"}, "method": {"name": "r²SCAN+rVV10 in a supercell, on paths from nudged elastic bands in the learned potential PET-MAD", "program": "The DFT code, with UPET 0.3.1 and ASE 3.30 for the paths", "known_error": "For insulators' own interstitials we have compared only four barriers with measurements, and plain r²SCAN was 0.2 to 0.4 eV too low for F in three fluorites, and 0.06 for Ag in AgBr."}, "notes": ["The barrier is the least energy, above the lowest form of one isolated interstitial, at which the hops that were found join into one network in three directions. The energy to make the interstitial, its binding to other defects, and zero-point motion are left out.", "The supercell has 64 atoms and repeats every 13.1 Å, with the crystal's lattice held. The supercell is neutral, but its interstitial may pass charge to the crystal's bands, and a real one may be charged.", "The potential's own values, the hops' lengths, the neighbours at the saddle and the size corrections come from structures that the learned potential PET-MAD relaxed and DFT didn't. The potential was trained on r²SCAN.", "Each energy has its own size correction, for the strain between the defect and its periodic copies, which the potential finds in a cell of 320 atoms.", "The atoms may move in turn, so at the saddle the one that moves farthest needn't be in the bottleneck.", "Fixed settings of the search for hops, unless a run says otherwise: BFGS relaxes the defect's forms to 0.015 eV/Å or for 150 steps, whichever comes first. A band starts with 5 to 9 images between its ends, and has springs of 1 eV/Å² and the improved tangent. FIRE moves it to 0.3 eV/Å or for 25 steps, and then, with its top image climbing and looser limits for the others, to 0.04 eV/Å or for 80 steps. A band that passes a resting place is split there. A top image that hasn't settled is then moved on its own, by BFGS. A hop is given up if its ends relax to other places, if over 0.12 eV/Å is left on its top image, or if an atom jumps over 2.2 Å between images. In a larger cell BFGS relaxes each form and saddle to 0.01 eV/Å or for 110 steps, with a saddle kept from moving along its band. Any band still running 120 minutes into the search is stopped, and so is any relaxation at 180 minutes.", "Fixed settings of DFT's correction of a hop: it takes up to 10 quasi-Newton steps, which start from the potential's force constants and move no atom over 0.2 Å. They end once the next is predicted to change the energy by under 0.02 eV, or 0.06 after the last that is allowed, and that change is added. A saddle whose first forces reach 0.15 eV/Å (rms) is also tested by a step off it, if any step is left.", "The values leave out spin–orbit coupling.", "The remaining notes are on the crystal's structure and ground state.", "The ground state's two gaps alone don't show whether spin–orbit coupling has inverted the bands.", "With spin–orbit coupling a gap in r²SCAN+rVV10 is usually too narrow, unless the bands are inverted, so it needn't be nearer the real one than the gap without."], "caution": "Some of these results are doubtful; see the notes after them.", "structure": {"cell": {"a": 4.615, "c": 6.511}, "sites": [["Hg", "1a", 0, 0, 0], ["Cd", "1c", 0.5, 0.5, 0.5], ["Te", "2g", 0, 0.5, 0.2511]], "relaxed_in": "r²SCAN+rVV10", "starting_structure": "an ordered model of a disordered alloy, made by putting other elements into a structure from the Materials Project or the Crystallography Open Database and relaxing it with the learned potential PET-OMat"}, "values": {"barrier_in_all_three_directions_eV": 0.37, "hops_calculated_in_DFT": [{"between": "form B and form B", "length_Å": 1.69, "direction": "along a", "saddle_above_the_lowest_form_eV": 0.23}, {"between": "form A and form B", "atoms_move_by_Å": [2.2, 0.85], "saddle_above_the_lowest_form_eV": 0.29}, {"between": "form B and form D", "atoms_move_by_Å": [2.03, 1.5, 1.46], "saddle_above_the_lowest_form_eV": 0.32}, {"between": "form B and form D", "atoms_move_by_Å": [2.05, 0.79], "saddle_above_the_lowest_form_eV": 0.32}, {"between": "form A and form B", "atoms_move_by_Å": [2.43, 1.45, 1.41], "saddle_above_the_lowest_form_eV": 0.37}, {"between": "form B and form B", "atoms_move_by_Å": [2.45, 1.45, 1.45], "saddle_above_the_lowest_form_eV": 0.37}, {"between": "form B and form B", "length_Å": 2.05, "direction": "along a", "saddle_above_the_lowest_form_eV": 0.37}, {"between": "form B and form B", "atoms_move_by_Å": [1.82, 1.45, 1.45], "saddle_above_the_lowest_form_eV": 0.37}, {"between": "form B and form B", "atoms_move_by_Å": [2.16, 1.45, 1.45], "saddle_above_the_lowest_form_eV": 0.38}], "energy_above_the_lowest_form_eV": {"form A": 0.0, "form C": 0.1, "form B": 0.13, "form D": 0.17}, "neighbours_of_the_atom_that_moves_farthest": {"at_the_limiting_saddle": "1 Cd at 2.68 Å, 2 more Cd at 3.33 to 3.69 Å and 2 Hg at 3.83 to 3.90 Å", "nearest_other_atom_there": "Te at 2.90 Å", "nearest_Cd_there_had_they_not_moved": "1.90 Å"}, "size_correction_in_the_barrier_eV": 0.01, "by_the_learned_potential_alone": {"barrier_in_all_three_directions_eV": 0.27, "energies_along_the_limiting_hop_without_size_correction_eV": [0.0, 0.08, 0.26, 0.13, 0.06, 0.21, 0.27, 0.16, 0.07, 0.11, 0.24, 0.13, 0.06], "limiting_hop_bows_by_Å": 0.8}}, "ground_state": {"method": "r²SCAN+rVV10", "program": "dft", "energy_above_hull_meV_per_atom": 5, "magnetic_order": "none"}, "notes_on_the_results": {"notes": ["As the potential relaxes it, without DFT, the interstitial can rest in several forms. Form A is a pair of Te atoms 2.81 Å apart, in place of one on a site of Te. Form B, which is 0.10 eV higher, is a pair of Te atoms 2.75 Å apart, in place of one on a site of Te. Form C, which is 0.08 eV higher, is at (0.33, 0.26, 0.04), with 1 Hg at 2.68 Å and 2 Cd at 3.41 to 3.86 Å. Form D, which is 0.18 eV higher, is a pair of Te atoms 2.70 Å apart, in place of one on a site of Te.", "The path passes a resting place that DFT didn't calculate, and that the potential, on a structure that it alone relaxed, puts within 0.06 eV of the lowest form. If DFT had it lower than that form, the barrier would be higher by the difference. For the limiting saddle and 3 of the other saddles, DFT's energy is that of a structure which the potential relaxed and DFT didn't, since DFT's forces on it were already small.", "In the potential, and before any correction for the cell's size, the limiting hop has a resting place on the way, 0.21 eV below the saddle.", "The interstitial and the saddle were both started with a spin, and ended with none.", "On the potential's interstitial and saddle, r²SCAN+rVV10 found forces of 0.06 eV/Å (rms). Relaxing the interstitial in r²SCAN+rVV10 moved atoms by up to 0.12 Å. That took 1 step for the interstitial.", "The easiest path, which crosses the crystal along a, or along a like direction in a separate row, takes 0.00 eV, by a calculation that rests partly on structures which only the potential relaxed.", "For such a defect a potential can be much farther from DFT than for a simple ion in a salt. To the potential this lattice is squeezed, with a mean pressure of 0.8 GPa, which can shift its own values.", "In the supercell the potential has 0.10 eV for the saddle that limits its own easiest path, and on the same structures, with no atom moved, a second potential, PET-OMat, has 0.03 eV.", "The search follows a limited number of forms and hops, and can miss a lower path. Of 40 candidate hops, 12 were followed to a saddle.", "The remaining notes are on the crystal's structure and ground state.", "In r²SCAN+rVV10, a gap as narrow as this crystal's is often half the real one, or less."]}, "run_times": {"this_property": ["The learned potential PET-MAD, relaxations and nudged elastic bands for an interstitial's hops (65 atoms, at least 12 paths, minima and saddles relaxed again with 321 atoms): 12 min on 16 vCPUs (AMD EPYC).", "The learned potential PET-MAD, finite-difference Hessian to precondition DFT's steps, 13 runs (65 atoms): 40 to 70 s each on 4 vCPUs (AMD EPYC), summing to 11 min.", "r²SCAN+rVV10 single point, 22 runs (65 atoms, 4 k-points, spin-polarised): 56 to 97 s each on 16 vCPUs, summing to 25 min.", "Together these used 11 vCPU-hours."]}}